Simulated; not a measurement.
{"formula": "HfFeNiAl", "space_group": "F-43m", "property": "magnetocrystalline anisotropy and orbital moments", "method": {"name": "r²SCAN with spin–orbit coupling, in the projected form, by second variation, summed by tetrahedra", "program": "dft", "known_error": "On 20 ferromagnetic metals in our tests, given their measured structures and orders, it had the measured easy direction for 16 and the anisotropy constant within a factor of two for 10, but another order can reverse its sign. r²SCAN has no unique form for spins that can tilt. On 60 random magnets with small cells, in the DFT code but with smearing, older PAW data and coarser k-meshes, the spin–orbit part in its multicollinear form, which we trust less, differed from the projected form's by a median of 21%, and had the other sign for 6. In the projected form, second variation came within 10% of self-consistent runs for 56 of the 58 of those that had both."}, "notes": ["With so heavy an element, second variation can be a third off a self-consistent result.", "The anisotropy is for 0 K, and includes the dipolar energy. We haven't tested the orbital moments against measurements.", "The remaining notes are on the crystal's structure and ground state.", "r²SCAN puts the magnetic metals Cr, Fe and Co too low in energy beside many of their compounds, so one that has been made can seem unstable, most of all where that element is among its competing phases.", "r²SCAN can give a metal moments that are too large, or that the real one lacks, and can choose the wrong order."], "structure": {"cell": {"a": 6.053}, "sites": [["Hf", "4a", 0, 0, 0], ["Fe", "4c", 0.25, 0.25, 0.25], ["Ni", "4d", 0.75, 0.75, 0.75], ["Al", "4b", 0.5, 0.5, 0.5]], "relaxed_in": "r²SCAN", "starting_structure": "a calculated one from the Open Quantum Materials Database"}, "values": {"anisotropy_constant_MJ_per_m3": -0.94, "anisotropy_energy_meV_per_magnetic_atom": -0.33, "easy_plane_at_right_angles_to": "c", "direction_is_clear_of_the_k_point_error": true, "orbital_moments_μB": {"spins along c": {"Fe": 0.033, "Ni": 0.028}, "spins along a": {"Fe": 0.025, "Ni": 0.011}}}, "ground_state": {"method": "r²SCAN", "program": "dft", "energy_above_hull_meV_per_atom": 88, "magnetic_order": "antiferromagnetic"}, "notes_on_the_results": {"notes": ["In the calculated order, spins are opposed in 2/3 of the Fe–Fe pairs at 4.28 Å and in none at 6.05 Å. The real crystal's pattern can be another.", "Spin–orbit coupling is added to the collinear state by second variation. In r²SCAN the spin moments within atomic spheres are Fe ±1.60, Ni ±0.22 μB.", "The spins lie in the plane at right angles to c. Along c they cost 0.327 meV per magnetic atom more, so K = −0.94 MJ/m³, to within about 0.10 from the k-points and how they are summed. The order has less symmetry than the crystal, and this is for the domain whose spins are reversed by the shortest step along [011] and kept by that along [110].", "In meV per magnetic atom, the energy along a less that along c is made of −0.312 from spin–orbit coupling in second variation with smearing, −0.003 from removing the smearing and −0.011 from the dipolar fields between the atoms (without a sample's shape). Half the change in each element's spin–orbit energy is Hf −0.193, Fe −0.089, Ni +0.036, Al +0.005. That splits what two elements cause together equally between them, and would add up to the first part if second order were exact.", "Orbital moments are means over a site's atoms, projected on orthogonalised (Löwdin) atomic orbitals, in second variation, and positive where parallel to the atom's spin.", "The dipolar part is summed over the spin density of the run without spin–orbit coupling. It leaves out each atom's field on itself, taking an atom to be all the points that lie nearest to it.", "In its projected form, r²SCAN sees the spin density only along the direction that is being tested, so a tilt of the spins away from that direction has no exchange field.", "The finest k-mesh has 11,664 points. The directions' energies are summed on it by tetrahedra, which have no smearing but converge more slowly with the k-mesh. The density, the spin and orbital moments and the elements' shares have a Gaussian smearing of 0.1 eV. The PAW data and the cutoff, of 561 eV, are the defaults of the DFT code."]}, "run_times": {"this_property": ["r²SCAN single point (8 atoms, 432 k-points, spin-polarised): 73 s on 4 vCPUs (Intel Xeon).", "NumPy and SciPy, dipolar sum over the spin density: 8 s on 4 vCPUs (Intel Xeon).", "r²SCAN single point with force-theorem magnetic anisotropy, continued from the converged state, 2 runs (8 atoms, 432 k-points, spin-polarised): 8.9 min (3,456-point k-mesh for the non-self-consistent bands) and 24 min (11,664-point k-mesh for the non-self-consistent bands) on 4 vCPUs (Intel Xeon).", "Together these used 2.3 vCPU-hours."]}}